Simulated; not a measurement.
{"formula": "Hf8MnCo2", "space_group": "C2/m", "property": "Bader charges", "method": {"name": "r²SCAN, with Bader's analysis of the density", "program": "our DFT code", "known_error": "In our tests on over 100 crystals, our DFT code's and VASP's mean charges of an element differed by 0.01 e in the median, and by about 0.3 e at most, in perchlorates, where our DFT code's match a calculation with all the electrons."}, "notes": ["Sites are numbered by element in the order of the structure's list, and are given only where an element's atoms differ by 0.05 e or more.", "A Bader charge is not an oxidation state: in a salt it's usually smaller, and in an alloy it also counts how the atoms share the space.", "Our own script averages the atoms' charges, and gives any maximum of the density on a bond between two like atoms of a non-metal or metalloid to those atoms.", "Electrons between the atoms, as in an electride, count as an atom's unless the density has a maximum there.", "The values leave out spin–orbit coupling.", "The remaining notes are on the crystal's structure and ground state.", "r²SCAN puts the magnetic metals Cr, Fe and Co too low in energy beside many of their compounds, so one that has been made can seem unstable, most of all where that element is among its competing phases."], "structure": {"cell": {"a": 15.167, "b": 4.614, "c": 5.996, "beta": 100.94}, "sites": [["Hf", "4i", 0.0891, 0, 0.4451], ["Hf", "4i", 0.1672, 0, 0.9647], ["Hf", "4i", 0.3073, 0, 0.6774], ["Hf", "4i", 0.4657, 0, 0.2387], ["Mn", "2a", 0, 0, 0], ["Co", "4i", 0.2944, 0, 0.2703]], "relaxed_in": "r²SCAN", "starting_structure": "a calculated one from the Alexandria database"}, "values": {"mean_charges_e": {"Hf": 0.79, "Mn": -2.05, "Co": -2.12}, "charges_of_unlike_sites_e": {"Hf1": 0.35, "Hf2": 0.94, "Hf3": 0.92, "Hf4": 0.94}, "mean_basin_volumes_Å3": {"Hf": 17.6, "Mn": 23.1, "Co": 20.9}}, "ground_state": {"method": "r²SCAN", "program": "our DFT code", "energy_above_hull_meV_per_atom": 115, "magnetic_order": "none"}, "run_times": {"this_property": ["Our DFT code, r²SCAN single point with Bader charges (11 atoms, 540 k-points): 59 s on 16 vCPUs (Intel Xeon)."]}}